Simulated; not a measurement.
{"formula": "Mg0.75Mn0.25Te", "space_group": "P6_3mc", "property": "random alloy", "of": {"alloy": "Mg1-xMnxTe", "x": 0.25}, "method": {"name": "r²SCAN+rVV10 on a special quasirandom cell of 64 atoms, at 0 K and without the entropy of mixing; the gap is HSE06's without spin–orbit coupling, from that cell's highest filled level to its lowest empty one", "program": "The DFT code, and icet 4.0 for the arrangement", "known_error": "In our tests on eight chalcogenides of divalent manganese, HSE06 missed the measured gap by 0.3 eV on average, and was about 1 eV too narrow in the one oxide."}, "notes": ["The gap is that of one small arrangement, whose outermost levels may lie on a few atoms, so it can differ in a larger cell.", "The cell's spins were started in the antiferromagnetic order that was found for MnTe. No other start was tried, so a lower state may exist, and a real alloy's spins may be disordered. The mixing energy is taken from each end member's own lowest state, which for MgTe has no moments.", "Without a U, r²SCAN's gap in a compound with moments on an open d shell can be several times too narrow, or missing.", "r²SCAN+rVV10 can choose the wrong magnetic order for an end member, or give one to a crystal that really has none.", "Spin–orbit coupling is left out, which may narrow the gap.", "The distances are means over each shared site's 4 nearest atoms."], "caution": "Some of these results are doubtful; see the notes after them.", "structure": {"cell": {"a": 4.53, "c": 7.395}, "sites": [[{"Mg": 0.75, "Mn": 0.25}, "2b", "1/3", "2/3", 0], ["Te", "2b", "1/3", "2/3", 0.3755]], "relaxed_in": "r²SCAN+rVV10", "starting_structure": "one between the relaxed MgTe and MnTe, both begun in the structure of MgTe, which is a measured one from the Crystallography Open Database"}, "values": {"band_gap_eV": 3.31, "mixing_energy_meV_per_atom": 4.5, "interaction_parameter_eV_per_shared_site": 0.048, "formation_energy_eV_per_atom": -0.901, "net_spin_moment_μB_per_atom": 0.0, "mean_sizes_of_spin_moments_in_atomic_spheres_μB": {"Mn": 4.4}, "density_g_per_cm3": 4.03, "volume_Å3_per_atom": 32.85, "volume_above_vegards_law_percent": 0.2, "mean_nearest_neighbour_distances_Å": {"Mg–Te": 2.79, "Mn–Te": 2.73}}, "ground_state": {"method": "r²SCAN+rVV10", "program": "dft", "energy_above_hull_meV_per_atom": 13}, "notes_on_the_results": {"notes": ["Among measured and predicted phases the hull is of MgTe (P6_3mc) and MnTe (P4/nmm), and lies 8 meV per atom below the end members in this structure, from which the mixing energy is taken.", "The search for the arrangement kept half of the Mn atoms on the sites of each direction of spin, as a random alloy has them on average.", "The structure is the supercell's average, in MgTe's symmetry, and the atoms lie up to 0.07 Å from its sites. A learned potential took the relaxation's first steps, and DFT finished it.", "The formation energy is relative to antiferromagnetic δ-Mn (lower in r²SCAN+rVV10 than its usual form), hcp Mg and trigonal Te.", "The MnTe on the hull lies 12 meV per atom below its usual form, which is in space group P6_3/mmc (COD 1537607).", "Another structure of this formula, one from the Materials Project in space group P-4m2, lies 2 meV per atom below the crystal, which counts as a tie, and has nearly the same volume."]}, "run_times": {"this_property": ["r²SCAN+rVV10 single point, 3 runs (4 atoms): from 4 s (75 k-points) to 5 s (320 k-points) on 4 vCPUs (Intel Xeon 6975P-C), summing to 14 s.", "r²SCAN+rVV10 single point (64 atoms, 3×3×3 k-mesh, spin-polarised): 7.8 min on 16 vCPUs (Intel Xeon).", "r²SCAN+rVV10 relaxation (4 atoms, 75 k-points, 4 steps): 7 s on 4 vCPUs (AMD EPYC 9R45).", "r²SCAN+rVV10 relaxation (64 atoms, 8 k-points, spin-polarised, 4 steps): 3.7 min on 16 vCPUs (Intel Xeon).", "r²SCAN+rVV10 single point with band energies, 2 runs (4 atoms, 75 k-points): 4 s (bands at 3 k-points) and 14 s (bands at 60 k-points) on 4 vCPUs (Intel Xeon).", "r²SCAN+rVV10 single point with band energies, 2 runs (64 atoms, 3×3×3 k-mesh, spin-polarised): 5.3 min (bands at 14 k-points) and 13 min (bands at 71 k-points) on 16 vCPUs (Intel Xeon).", "r²SCAN+rVV10+SOC single point with band energies (4 atoms, 75 k-points, bands at 9 k-points): 8 s on 4 vCPUs (Intel Xeon 6975P-C).", "r²SCAN+rVV10+SOC single point with band energies (4 atoms, 75 k-points, with a search for the band edges over many further k-points): 5 s on 16 vCPUs (AMD EPYC).", "The learned potential PET-OMat, first guess at the structure, which DFT may not use (4 atoms): 8 s on 4 vCPUs (AMD EPYC).", "r²SCAN+rVV10 single point, 11 runs (spin-polarised): from 8 s (4 atoms, 100 k-points) to 36 s (8 atoms, 160 k-points) on 4 vCPUs (Intel Xeon), summing to 3.4 min.", "r²SCAN+rVV10 relaxation (4 atoms, 196 k-points, spin-polarised, 5 steps): 20 s on 4 vCPUs (Intel Xeon).", "r²SCAN+rVV10 relaxation (8 atoms, 54 k-points, spin-polarised, 5 steps): 6 s on 16 vCPUs (AMD EPYC).", "r²SCAN+rVV10 single point with band energies, 2 runs (8 atoms, 160 k-points, spin-polarised): 6 s (bands at 20 k-points) and 21 s (bands at 69 k-points) on 16 vCPUs.", "The learned potential PET-OMat, relaxations of the shaken end members, with the choice of their supercell (64 atoms): 32 s on 4 vCPUs (AMD EPYC).", "icet and the learned potential PET-OMat, search for a special quasirandom structure, and its relaxation to start DFT from, 2 runs (64 atoms): 56 to 63 s each on 4 vCPUs (AMD EPYC).", "HSE06 single point with band energies (64 atoms, 4 k-points, bands at 1 k-point, spin-polarised): 5.7 min on 32 vCPUs (Intel Xeon).", "Together these used 12 vCPU-hours.", "Of these, the runs added for a random alloy's supercell (methods run: r²SCAN+rVV10, a learned potential, HSE06) used 12 vCPU-hours.", "A calculation may also rest on runs that weren't added for it.", "Its runs, timed or not, include those on its pure end members."]}}